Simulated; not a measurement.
{"formula": "Cs5Au2HCl", "space_group": "Cmcm", "property": "Bader charges", "method": {"name": "r²SCAN+rVV10, with Bader's analysis of the density", "program": "our DFT code", "known_error": "In our tests on over 100 crystals, our DFT code's and VASP's mean charges of an element differed by 0.01 e in the median, and by about 0.3 e at most, in perchlorates, where our DFT code's match a calculation with all the electrons."}, "notes": ["Sites are numbered by element in the order of the structure's list, and are given only where an element's atoms differ by 0.05 e or more.", "A Bader charge is not an oxidation state: in a salt it's usually smaller, and in an alloy it also counts how the atoms share the space.", "Our own script averages the atoms' charges, and gives any maximum of the density on a bond between two like atoms of a non-metal or metalloid to those atoms.", "Electrons between the atoms, as in an electride, count as an atom's unless the density has a maximum there.", "The values leave out spin–orbit coupling."], "values": {"mean_charges_e": {"Cs": 0.72, "Au": -1.0, "H": -0.75, "Cl": -0.86}, "charges_of_unlike_sites_e": {"Cs1": 0.68, "Cs2": 0.69, "Cs3": 0.73, "Cs4": 0.75}, "mean_basin_volumes_Å3": {"Cs": 39.4, "Au": 48.6, "H": 18.8, "Cl": 36.5}}, "structure": {"cell": {"a": 5.59, "b": 19.64, "c": 12.729}, "sites": [["Cs", "4a", 0, 0, 0], ["Cs", "4c", 0, 0.1296, 0.25], ["Cs", "4c", 0, 0.4707, 0.25], ["Cs", "8f", 0, 0.1951, 0.5953], ["Au", "8f", 0, 0.3856, 0.5606], ["H", "4c", 0, 0.9408, 0.25], ["Cl", "4c", 0, 0.2962, 0.25]], "relaxed_in": "r²SCAN+rVV10", "starting_structure": "a calculated one from the Alexandria database"}, "ground_state": {"method": "r²SCAN+rVV10", "program": "our DFT code", "energy_above_hull_meV_per_atom": 63, "magnetic_order": "none"}, "notes_on_the_results": {"notes": ["The remaining notes are on the crystal's structure and ground state.", "The crystal's relaxation began in space group Cmc2_1 with 18 atoms in the primitive cell, and ended within 0.03 Å of the higher symmetry of space group Cmcm."]}, "run_times": {"this_property": ["Our DFT code, r²SCAN+rVV10 single point with Bader charges (18 atoms, 144 k-points): 54 s on 16 vCPUs (Intel Xeon)."]}}